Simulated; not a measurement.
{"formula": "KV(SO4)2", "space_group": "C2/m", "property": "refractive index and optical absorption", "method": {"name": "r²SCAN+U by independent particles, moved to HSE06's gap, without excitons, local fields, phonons or spin–orbit coupling", "program": "dft", "known_error": "We have no test on magnets, and in our tests on 54 other crystals with direct gaps over 1.2 eV, it missed the refractive index measured below the gap by 3% on average."}, "notes": ["The onsets share the error of HSE06's gap. In our tests on seven magnetic oxides of Ti or V, HSE06's gap was 0.9 to 2.2 eV wider than the measured one.", "The remaining notes are on the crystal's structure and ground state.", "In our tests on oxides, the gap in r²SCAN with a U missed measured ones by 0.5 eV on average, and was about as often too wide as too narrow.", "r²SCAN+U can choose the wrong magnetic order, or give one to a crystal that really has none."], "caution": "Some of these results are doubtful; see the notes after them.", "values": {"refractive_index_at_long_wavelengths": 1.63, "electronic_permittivity": 2.67, "refractive_index_at_589_nm": 1.65, "refractive_index_at_589_nm_by_polarisation": {"nearly perpendicular to the bc plane": 1.62, "at 8° from c": 1.67, "along b": 1.68}, "birefringence_at_long_wavelengths": 0.051, "birefringence_at_589_nm": 0.061, "abbe_number": 42, "onset_of_direct_absorption_at_1_per_μm_eV": 4.74, "onset_above_band_gap_eV": 1.52, "onset_of_direct_absorption_at_10_per_μm_eV": 4.92, "direct_absorption_at_589_nm_per_μm": 0, "efficiency_of_an_ideal_solar_cell_0.5_μm_thick_by_direct_absorption_percent": 0.3}, "structure": {"cell": {"a": 8.212, "b": 5.167, "c": 7.846, "beta": 94.23}, "sites": [["K", "2a", 0, 0, 0], ["V", "2c", 0, 0, 0.5], ["S", "4i", 0.3711, 0, 0.7011], ["O", "4i", 0.2421, 0, 0.5611], ["O", "4i", 0.3128, 0, 0.8705], ["O", "8j", 0.0225, 0.2673, 0.3186]], "relaxed_in": "r²SCAN+U (U = 1 eV on V)", "starting_structure": "a calculated one from the Materials Cloud three-dimensional crystals database, as copied in the data set Massive Atomic Diversity"}, "ground_state": {"method": "r²SCAN+U", "program": "dft", "energy_above_hull_meV_per_atom": 0, "magnetic_order": "antiferromagnetic", "kind_of_order_is_decided_in_this_method": false}, "notes_on_the_results": {"notes": ["Every transition is moved up by 1.66 eV, which makes the least direct gap 3.25 eV, as in HSE06. The band gap in HSE06 is 3.22 eV, and without phonons nothing is absorbed between the two.", "The transition across r²SCAN+U's least direct gap is forbidden or nearly so: its Kane energy 2|p|²/m is under 0.01 eV. No transition at that point up to 3.0 eV higher has a mean Kane energy of 1 eV.", "Direct absorption that is under 1 per μm, but can still matter in a thick piece, begins at the least direct gap of 3.25 eV.", "Some polarisation reaches 1 per μm at 3.70 eV, but from 3.76 to 4.72 eV none does, and only at 4.89 eV do they all. The first polarisation lies at 17° from b and the last at 24° from a, 74° apart. In between, the strongest absorption falls back to 0.00 per μm, at 3.92 eV.", "Up to 10 eV, the mean ε₂, smoothed, has 6 peaks, of which the lowest in energy and the most prominent are 1.5 at 5.0 eV, 0.86 at 6.3 eV, 1.3 at 7.5 eV and 1.3 at 8.2 eV.", "The shift exceeds the gap that it corrects, so the strength of the absorption near the edge is uncertain. Where that absorption is strong, the index is uncertain too, even at long wavelengths. In a magnet one shift for all transitions is crude, and those within an ion's own shell, which colour many such crystals, are missing.", "A weaker band lies below the main absorption, and the onset at 1 per μm may be either's.", "The remaining notes are on the crystal's structure and ground state.", "The magnetic order is undecided, since the lowest states are too close to rank with confidence.", "The gap depends on the order: in r²SCAN+U and on the same k-points, another state, with a net moment of 2.0 μB per formula unit, has a gap that is 0.38 eV narrower."]}, "run_times": {"this_property": ["HSE06 single point (24 atoms, 32 k-points, spin-polarised): 74 s on 16 vCPUs (Intel Xeon).", "r²SCAN+U single point with independent-particle optics, 2 runs (24 atoms, 128 k-points, spin-polarised): 48 s (1 k-point for the optics, 45 empty bands) and 28 min (82 empty bands) on 16 vCPUs (AMD EPYC).", "Together these used 8.0 vCPU-hours."]}}